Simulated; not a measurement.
{"formula": "Ta2FePt", "space_group": "P4/mmm", "property": "relaxed structure and formation energy", "method": {"name": "r²SCAN", "program": "dft", "known_error": "On magnetic metals in our tests, it missed measured formation enthalpies by 0.08 eV per atom and volumes by 2% on average. Its competing phases and elements may have used any of our builds. Put on one zero, their energies agreed within 0.13 meV per atom in nine of ten, but about one magnetic run in fifty ended in another state."}, "notes": ["A learned potential took the relaxation's first steps, and DFT finished it. No distortion of lower symmetry was looked for, except any that an order of spins or orbitals brings, so the crystal may be unstable against one.", "The values with spin–orbit coupling rest on a further run, with no atom moved and the spins started along c. All the others leave it out.", "The hull is built from a list of measured and predicted phases of these elements, in the same method. Most of those were relaxed by a learned potential and then loosely by DFT, which in a few left the potential's cell as it was.", "In our tests the cohesive energies of 22 transition metals missed by 0.4 eV per atom on average, and a compound carries its elements' errors in proportion.", "The states at the Fermi level are averaged over about 0.1 eV.", "The formation energy is relative to bcc Ta, ferromagnetic bcc Fe and fcc Pt.", "Our list of phases has no other structure of this formula, so none was compared.", "r²SCAN puts the magnetic metals Cr, Fe and Co too low in energy beside many of their compounds, so one that has been made can seem unstable, most of all where that element is among its competing phases. In our tests, the formation energies of CoSb, Co₂P, Zr₂Co, HfCo₂, FeGe, FeSi and Cr₃Si lay about 0.1 to 0.2 eV per atom above measured ones, but those of Pt's alloys with Cr or Fe (CrPt₃, FePt, FePt₃ and Fe₃Pt) lay about as far below.", "r²SCAN can give a metal moments that are too large, or that the real one lacks, and can choose the wrong order."], "structure": {"cell": {"a": 2.868, "c": 7.431}, "sites": [["Ta", "2g", 0, 0, 0.2256], ["Fe", "1c", 0.5, 0.5, 0], ["Pt", "1d", 0.5, 0.5, 0.5]], "relaxed_in": "r²SCAN", "before_relaxation": {"source": "a calculated one from the Alexandria database", "space_group": "P4/mmm", "cell": {"a": 2.861, "c": 7.51}, "sites": [["Ta", "2g", 0, 0, 0.2239], ["Fe", "1c", 0.5, 0.5, 0], ["Pt", "1d", 0.5, 0.5, 0.5]]}}, "values": {"formation_energy_eV_per_atom": -0.294, "energy_above_hull_meV_per_atom": 111, "cohesive_energy_eV_per_atom": 6.86, "band_gap_eV": 0.0, "states_at_fermi_level_per_eV_per_atom": 0.54, "unenhanced_sommerfeld_coefficient_mJ_per_K2_per_mol_of_atoms": 1.28, "density_g_per_cm3": 16.65, "volume_Å3_per_atom": 15.28, "magnetic_order": "antiferromagnetic", "kind_of_order_is_decided_in_this_method": true, "net_moment_μB_per_formula_unit": 0.0, "formation_energy_with_spin_orbit_eV_per_atom": -0.292, "band_gap_with_spin_orbit_eV": 0.0, "states_at_fermi_level_with_spin_orbit_per_eV_per_atom": 0.55, "dimensions_of_bonding": 3, "is_polar": false, "nearest_neighbours_Å": {"Ta–Fe": 2.63, "Pt–Pt": 2.87}, "neighbours": {"Ta": "4 Fe at 2.63 Å, 5 Ta (4 at 2.87 and 1 at 3.35 Å) and 4 Pt at 2.88 Å", "Fe": "8 Ta at 2.63 Å and 4 Fe at 2.87 Å [cuboctahedron]", "Pt": "4 Pt at 2.87 Å and 8 Ta at 2.88 Å [cuboctahedron]"}, "shortest_distances_of_other_pairs_Å": {"Fe–Pt": 3.72}, "lowest_mixture_of_other_formulas": [{"formula": "TaPt", "space_group": "P4/mmm", "share_of_atoms": 0.375, "formation_energy_eV_per_atom": -0.69, "structure_is_by_analogy": true}, {"formula": "TaFe2", "space_group": "P6_3/mmc", "share_of_atoms": 0.375, "formation_energy_eV_per_atom": -0.083, "structure_is_from": "the Materials Project"}, {"formula": "Ta3Pt", "space_group": "Pm-3n", "share_of_atoms": 0.25, "formation_energy_eV_per_atom": -0.46, "structure_is_by_analogy": true}], "energy_above_that_mixture_meV_per_atom": 111}, "run_times": {"relaxation_and_ground_state": ["The learned potential PET-OMat, first guess at the structure, which DFT may not use (4 atoms): 8 s on 4 vCPUs (Intel Xeon).", "r²SCAN single point, 18 runs: from 4 s (4 atoms, 726 k-points, light settings) to 59 s (8 atoms, 384 k-points, spin-polarised, light settings) on 4 vCPUs, summing to 4.5 min.", "r²SCAN single point, 5 runs (spin-polarised): from 11 s (16 atoms, 200 k-points, light settings) to 59 s (16 atoms, 1,024 k-points) on 16 vCPUs (Intel Xeon), summing to 2.2 min.", "r²SCAN relaxation (4 atoms, 600 k-points, spin-polarised, 6 steps): 21 s on 4 vCPUs (Intel Xeon).", "r²SCAN relaxation, 4 runs (spin-polarised): from 11 s (8 atoms, 294 k-points, 6 steps) to 46 s (8 atoms, 2,048 k-points, 4 steps) on 16 vCPUs (Intel Xeon), summing to 1.7 min.", "r²SCAN single point with band energies (8 atoms, 2,048 k-points, bands at 186 k-points, spin-polarised): 34 s on 16 vCPUs (Intel Xeon).", "r²SCAN single point with density of states (8 atoms, 144 k-points, 1,152-point k-mesh for the density of states, spin-polarised): 16 s on 16 vCPUs (Intel Xeon).", "r²SCAN+SOC single point with density of states (8 atoms, 144 k-points, 1,152-point k-mesh for the density of states): 27 s on 16 vCPUs (Intel Xeon).", "Together these used 1.7 vCPU-hours."]}}